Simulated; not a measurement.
{"formula": "Sr2Au3Al6", "space_group": "P-62m", "property": "optical response and colour of a metal", "method": {"name": "r²SCAN", "program": "dft", "known_error": "In our tests on 21 metals, its reflectance near 633 nm missed the measured one by 4 percentage points in the median, but by 19 to 28 in copper, TiN and AuAl₂, and in an earlier test by 38 in VN."}, "notes": ["The spectrum is that of independent particles, without local fields or spin–orbit coupling. The free electrons' damping isn't calculated, but taken as 0.1 eV. The transitions between bands are smeared by 0.1 eV, and their lifetimes, which would smooth peaks and dips, are left out.", "A reflectance is a flat surface's at normal incidence, and the colour is that of its mirror reflection in daylight. They and ε are means over polarisations. The film is free-standing and has that mean ε, and the sunlight is AM1.5G. The sphere is far smaller than the wavelength, and a value for a range is a mean over photon energy. The dip is the lowest clear local minimum from 390 to 750 nm, and its place is only rough.", "r²SCAN puts the filled d bands of Au too high, so any transitions from them begin too low, in a true metal by some tenths of an eV.", "The lowest plasmon is taken as the first energy at which ε₁ rises through zero with an ε₂ under 2, or under 5 if that zero is sharp. The strongest peak of energy loss can lie far higher. Over 8 eV ε₁ often grazes zero, so the plasmon can be many eV wide, and another zero could have counted. Its energy hasn't been tested against measurement."], "structure": {"cell": {"a": 7.98, "c": 4.258}, "sites": [["Sr", "2c", "1/3", "2/3", 0], ["Au", "3g", 0.3687, 0, 0.5], ["Al", "3f", 0.1902, 0, 0], ["Al", "3g", 0.7013, 0, 0.5]], "relaxed_in": "r²SCAN", "starting_structure": "a calculated one from the Alexandria database"}, "values": {"unscreened_plasma_energy_of_free_electrons_eV": 3.79, "least_unscreened_plasma_energy_over_polarisations_eV": 3.19, "polarisation_of_plasmon_and_onset": "along c", "lowest_plasmon_eV": 13.05, "interband_onset_eV": null, "reflectance_percent": {"450 nm": 55, "550 nm": 50, "633 nm": 64, "650 nm": 66}, "permittivity_at_633_nm": {"ε1": -8.9, "ε2": 14}, "dip_in_reflectance": {"wavelength_nm": 530, "reflectance_percent": 49}, "interband_ε2": {"0.5 eV": 67, "0.75 eV": 75, "1 eV": 59, "1.25 eV": 32, "1.5 eV": 21, "2 eV": 13, "3 eV": 12, "5 eV": 4.4}, "plasmonic_quality_−ε1/ε2_at_633_nm": 0.64, "colour_CIELAB": {"L*": 78, "a*": 9, "b*": 0, "C*": 9}, "sunlight_absorbed_by_an_opaque_piece_percent": 35, "daylight_through_a_10_nm_film_percent": 32, "width_of_hyperbolic_range_eV": 0.0, "absorption_of_a_small_sphere_in_water_um2_per_um3": {"400 to 700 nm": 19, "700 to 1350 nm": 4.2}, "mean_interband_ε2_from_800_to_2500_nm": 51}, "ground_state": {"method": "r²SCAN", "program": "dft", "energy_above_hull_meV_per_atom": 32, "magnetic_order": "none"}, "notes_on_the_results": {"notes": ["The free electrons' plasma energy is 3.79 eV (3.2 across c and 4.8 along c). The plasmon is given for light polarised along c, where the crystal conducts best. With the transitions between bands, the lowest plasmon lies at 13.05 eV, where that polarisation's ε₁ rises through zero and ε₂, with the free electrons' part, is 0.84.", "For light polarised along c, the ε₂ of the transitions between bands is already over 1 at 0.3 eV, the lowest energy that is looked at, so no onset is given. A clear window, in which it stays under 1 just above the plasmon, is looked for only where the plasmon lies under 5 eV.", "At 633 nm, depending on the polarisation, it reflects 62% across c and 69% along c, a contrast of 6 points by the unrounded values.", "Between 0.5 and 5 eV, a small sphere of it in water absorbs with its most prominent peak at 2.24 eV, where its cross-section for each volume is 21 μm² per μm³ and ε is −2.9 + 11i for the polarisation that absorbs most. By 5 eV that cross-section has risen further, to 123. The sphere's plasmon needs ε₁ near −3.5 and a small ε₂.", "From 0.52 eV to 0.77 eV, ε₁ is negative for one polarisation and positive for another, and that is the widest of several such stretches. But to count as hyperbolic it has to be larger in size than ε₂ in both, and no such range is 0.05 eV wide. Within that stretch it comes nearest at 0.69 eV, where ε is 4.5 + 71i across c and −7.1 + 97i along c."]}, "run_times": {"this_property": ["r²SCAN single point with independent-particle optics (11 atoms, 360 k-points, 126 bands, k·p interpolation between the k-points): 1.7 min on 4 vCPUs (AMD EPYC)."]}}